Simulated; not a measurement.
{"formula": "Ca8Sb5Te", "space_group": "I-4", "property": "Mössbauer parameters", "of": {"nucleus": "121Sb"}, "method": {"name": "r²SCAN+rVV10", "program": "dft", "known_error": "In our tests its isomer shifts missed 16 measured ones by 0.5 mm/s on average, and its quadrupole couplings missed 83 measured ones of various elements, three of them Sb's, by 10% in the median."}, "notes": ["The parameters are for atoms at rest. Velocities are for the γ ray of 37.13 keV. The coupling is eQVzz, for the ground level's tabulated quadrupole moment Q of −543 mb (Stone, IAEA, INDC(NDS)-0833, 2021). A site's number counts its element's sites in the structure's order.", "The isomer shift is against InSb, from the density at the nucleus by a straight line that is fitted to the measured shifts of 16 sites. In our tests that line put InSb itself at +0.47 mm/s, and not at zero. How well it ranks similar crystals hasn't been tested.", "Spin–orbit coupling is left out, which can move the gradients at and beside Sb and Te. In our tests it moved some heavy elements' by next to nothing, and Bi's in Bi₂Se₃ by over half."], "values": {"sites": {"Sb1": {"isomer_shift_mm_per_s": 1.17, "quadrupole_coupling_mm_per_s": -1.27, "Vzz_1e21_V_per_m2": 2.89, "asymmetry": 0, "Vzz_axis": "along c"}, "Sb2": {"isomer_shift_mm_per_s": 1.27, "quadrupole_coupling_mm_per_s": -2.88, "Vzz_1e21_V_per_m2": 6.58, "asymmetry": 0.34, "Vzz_axis": "at 78° to its shortest bond (to Ca)"}}, "mean_isomer_shift_mm_per_s": 1.25}, "structure": {"cell": {"a": 9.424, "c": 9.438}, "sites": [["Ca", "8g", 0.0729, 0.1736, 0.3004], ["Ca", "8g", 0.0758, 0.3226, 0.9436], ["Sb", "2a", 0, 0, 0], ["Sb", "8g", 0.1275, 0.2511, 0.622], ["Te", "2c", 0, 0.5, 0.25]], "relaxed_in": "r²SCAN+rVV10", "starting_structure": "a calculated one from the Alexandria database"}, "ground_state": {"method": "r²SCAN+rVV10", "program": "dft", "energy_above_hull_meV_per_atom": 12, "magnetic_order": "none"}, "notes_on_the_results": {"notes": ["By Löwdin's projections, Sb1's valence shell holds 1.58 s and 4.17 p electrons, of which the p orbital along the axis of Vzz holds 1.38 electrons, and the two across it 1.40 each on average; Sb2's valence shell holds 1.58 s and 4.20 p electrons, of which the p orbital along the axis of Vzz holds 1.37 electrons, and the two across it 1.42 each on average. These counts move charge from anions to cations, so they compare only between sites with like neighbours, and to about 0.03 electron. In our tests an imbalance of under 0.2 electron followed the gradient poorly. In a few test crystals an s electron was worth about −19 mm/s of shift, and a p electron +1.", "The remaining notes are on the crystal's structure and ground state.", "The ground state's Fermi level lies about 0.5 eV below a gap of about 1.4 eV, with 1 hole between them for every 14 atoms."]}, "run_times": {"this_property": ["r²SCAN+rVV10 single point with electric field gradients, 2 runs (14 atoms): 21 s (6×6×6 k-mesh) and 37 s (500 k-points) on 16 vCPUs (AMD EPYC).", "r²SCAN+rVV10 single point (14 atoms, 6×6×6 k-mesh): 31 s on 16 vCPUs (AMD EPYC).", "Together these used 24 vCPU-minutes."]}}